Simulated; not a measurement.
{"formula": "Ge2MoF8", "space_group": "P-1", "property": "Bader charges", "method": {"name": "r²SCAN+U+rVV10 (U = 2.7 eV on Mo), with Bader's analysis of the density", "program": "our DFT code", "known_error": "In our tests on over 100 crystals, our DFT code's and VASP's mean charges of an element differed by 0.01 e in the median, and by about 0.3 e at most, in perchlorates, where our DFT code's match a calculation with all the electrons."}, "notes": ["Sites are numbered by element in the order of the structure's list, and are given only where an element's atoms differ by 0.05 e or more.", "A Bader charge is not an oxidation state: in a salt it's usually smaller, and in an alloy it also counts how the atoms share the space.", "Our own script averages the atoms' charges, and gives any maximum of the density on a bond between two like atoms of a non-metal or metalloid to those atoms.", "The remaining notes are on the crystal's structure and ground state.", "r²SCAN+U+rVV10 can choose the wrong magnetic order, or give one to a crystal that really has none."], "caution": "The crystal's structure or ground state is in some doubt; see the notes after the results.", "values": {"mean_charges_e": {"Ge": 1.57, "Mo": 2.64, "F": -0.72}, "charges_of_unlike_sites_e": {"F1": -0.75, "F2": -0.74, "F3": -0.71, "F4": -0.69}, "mean_basin_volumes_Å3": {"Ge": 17.1, "Mo": 10.5, "F": 13.9}}, "structure": {"cell": {"a": 4.921, "b": 5.304, "c": 6.498, "alpha": 75.03, "beta": 72.01, "gamma": 87.57}, "sites": [["Ge", "2i", 0.2868, 0.3976, 0.3298], ["Mo", "1a", 0, 0, 0], ["F", "2i", 0.093, 0.6989, 0.5282], ["F", "2i", 0.1708, 0.6453, 0.086], ["F", "2i", 0.249, 0.144, 0.1287], ["F", "2i", 0.29, 0.0922, 0.7156]], "relaxed_in": "r²SCAN+U+rVV10 (U = 2.7 eV on Mo)", "starting_structure": "a calculated one from the Alexandria database"}, "ground_state": {"method": "r²SCAN+U+rVV10", "program": "our DFT code", "energy_above_hull_meV_per_atom": 106, "magnetic_order": "ferromagnetic", "kind_of_order_is_decided_in_this_method": false}, "notes_on_the_results": {"notes": ["The remaining notes are on the crystal's structure and ground state.", "The crystal's relaxation moved far from the starting structure.", "The magnetic order is undecided, since the lowest states are too close to rank with confidence.", "The gap depends on the order: in r²SCAN+U+rVV10 and on the same k-points, another state, with opposed spins and no net moment, has a gap that is 0.14 eV wider.", "The gap in r²SCAN+U+rVV10 may be too narrow, but a U on Mo or W can also open a gap in a crystal that is really a metal."]}, "run_times": {"this_property": ["Our DFT code, r²SCAN+U+rVV10 single point with Bader charges (11 atoms, 280 k-points, spin-polarised): 35 s on 16 vCPUs (AMD EPYC)."]}}